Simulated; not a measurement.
{"formula": "KAg2CuCl6", "space_group": "P1", "property": "magnetic ground state among collinear orders", "method": {"name": "r²SCAN+rVV10", "program": "dft", "known_error": "On oxides and halides that come out as metals without a U in our tests, it told rightly whether a magnet has a net moment or is an antiferromagnet in 25 of 44, and gave moments to 32 of 38 that have no magnetic order. Its competing phases and elements may have used any of our builds. Put on one zero, their energies agreed within 0.13 meV per atom in nine of ten, but about one magnetic run in fifty ended in another state."}, "notes": ["The moments are spins alone, and a site's is that within a sphere whose radius is about 0.4 of its atom's shortest bond.", "A label such as Cl2 counts that element's sites, in the structure's order.", "The polarisation is averaged over about 0.1 eV.", "r²SCAN binds monovalent Cu in halides too weakly against divalent Cu and the metal, by 0.3 to 0.5 eV for each Cu atom in our tests against measurement. So it makes the real CuCl, CuBr and CuI unstable, and halides with less Cu too stable.", "Without a U, r²SCAN+rVV10 can turn an insulating oxide or halide with moments into a metal.", "r²SCAN+rVV10 can give a metal moments that are too large, or that the real one lacks, and can choose the wrong order."], "caution": "Some of these results are doubtful; see the notes after them.", "structure": {"cell": {"a": 6.732, "b": 6.552, "c": 6.836, "alpha": 60.61, "beta": 88.46, "gamma": 69.03}, "sites": [["K", "1a", 0, 0, 0], ["Ag", "1a", 0.3084, 0.4379, 0.7802], ["Ag", "1a", 0.7992, 0.4254, 0.331], ["Cu", "1a", 0.449, 0.0895, 0.3748], ["Cl", "1a", 0.0631, 0.4813, 0.0684], ["Cl", "1a", 0.2422, 0.9252, 0.614], ["Cl", "1a", 0.4546, 0.8833, 0.1866], ["Cl", "1a", 0.5787, 0.1948, 0.6119], ["Cl", "1a", 0.6069, 0.3295, 0.096], ["Cl", "1a", 0.9623, 0.552, 0.5475]], "relaxed_in": "r²SCAN+rVV10", "starting_structure": "a calculated one from the Alexandria database"}, "values": {"magnetic_order": "ferromagnetic", "kind_of_order_is_decided_in_this_method": false, "net_moment_μB_per_formula_unit": 0.92, "magnetisation_T": 0.045, "site_moments_μB": {"Cu": 0.56, "Cl2": 0.09, "Cl3": 0.09, "Cl4": 0.06, "Cl5": 0.07}, "spin_polarisation_at_fermi_level_percent": 7, "list_of_orders": [{"order": "spins opposed in all of the Cu–Cu pairs at 6.55 Å, all at 6.73 Å and none at 6.76 Å", "energy_meV_per_magnetic_atom": -2.4}, {"order": "spins opposed in none of the Cu–Cu pairs at 6.55 Å, all at 6.73 Å and all at 6.76 Å", "energy_meV_per_magnetic_atom": -1.3}, {"order": "parallel spins", "energy_meV_per_magnetic_atom": 0}, {"order": "spins opposed in all of the Cu–Cu pairs at 6.55 Å, all at 6.73 Å and all at 6.76 Å", "energy_meV_per_magnetic_atom": 0.8}]}, "ground_state": {"method": "r²SCAN+rVV10", "program": "dft", "energy_above_hull_meV_per_atom": 53}, "notes_on_the_results": {"notes": ["By their coarse meshes of k-points, the list's energies can be several meV off.", "The magnetic order is undecided, since the lowest states are too close to rank with confidence. One of them has opposed spins and no net moment, and the values are for another.", "No state is clearly lower than this one, of those found from 20 collinear starts. The list's distances and energies, per Cu, are from rougher runs with fewer k-points, on the structure relaxed from parallel spins. With the full k-points, and relaxed only where that promised a gain, the best other state lies 0.6 meV per Cu lower. That is so slight that parallel spins are shown by convention. The list leaves out further states, from +2.7 up."]}}